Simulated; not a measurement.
{"formula": "Na2VBr2Cl2", "space_group": "Cmmm", "property": "altermagnetism and spin splitting", "method": {"name": "r²SCAN+U+rVV10 (U = 1 eV on V)", "program": "dft", "known_error": "Its classing of a given order agreed with a second analysis for all 137 antiferromagnets in our tests, so it is as sure as the calculated order and structure."}, "notes": ["The remaining notes are on the crystal's structure and ground state.", "In our tests on five chlorides and bromides, the gap in r²SCAN with a U was up to 1.5 eV too narrow.", "r²SCAN+U+rVV10 can choose the wrong magnetic order, or give one to a crystal that really has none."], "structure": {"cell": {"a": 7.769, "b": 11.59, "c": 3.83}, "sites": [["Na", "4e", 0.25, 0.25, 0], ["V", "2c", 0.5, 0, 0.5], ["Br", "4g", 0.2599, 0, 0], ["Cl", "4j", 0, 0.2824, 0.5]], "relaxed_in": "r²SCAN+U+rVV10 (U = 1 eV on V)", "starting_structure": "a calculated one, made by putting other elements into a structure from the Materials Project or the Crystallography Open Database and relaxing it with the learned potential PET-OMat"}, "values": {"is_altermagnet": false, "largest_spin_moment_within_a_sphere_μB": 2.52}, "ground_state": {"method": "r²SCAN+U+rVV10", "program": "dft", "energy_above_hull_meV_per_atom": 13, "magnetic_order": "antiferromagnetic"}, "notes_on_the_results": {"notes": ["In the calculated order, spins are opposed in all of the V–V pairs at 3.83 Å. The real crystal's pattern can be another.", "It isn't an altermagnet, since a translation takes one spin's atoms to the other's, which makes the two spins' bands the same at every k-point. None of the orders that were searched is one.", "The remaining notes are on the crystal's structure and ground state.", "The crystal's relaxation began in space group C2/m with 7 atoms in the primitive cell, and ended within 0.03 Å of the higher symmetry of space group Cmmm."]}}